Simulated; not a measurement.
{"formula": "Sn2OBr2", "space_group": "C2/m", "property": "effective masses", "method": {"name": "r²SCAN+rVV10 without spin–orbit coupling or phonons, as the bare bands' conductivity masses, averaged over each edge's carriers at 300 K", "program": "The DFT code and BoltzTraP2 26.3.1", "known_error": "In our tests against HSE06 with spin–orbit coupling, r²SCAN's mean masses were 8% off for the electrons of 12 semiconductors and 13% off for the holes of nine, which were mostly too light."}, "notes": ["A carrier's mass is the harmonic mean over directions.", "The distance to the next band is the least at one k-point, among the states within 0.1 eV of the edge.", "Spin–orbit coupling on its heavy atoms can change the masses markedly.", "Coordinates of k are in the reciprocal axes of the conventional cell.", "The remaining notes are on the crystal's structure and ground state.", "The gap in r²SCAN+rVV10 is typically 20 to 30% too narrow, by our tests."], "structure": {"cell": {"a": 12.155, "b": 6.031, "c": 9.012, "beta": 124.36}, "sites": [["Sn", "4i", 0.062, 0, 0.3743], ["Sn", "4i", 0.313, 0, 0.8743], ["O", "4i", 0.1228, 0, 0.6469], ["Br", "4i", 0.1956, 0, 0.0849], ["Br", "4i", 0.4024, 0, 0.6156]], "relaxed_in": "r²SCAN+rVV10", "starting_structure": "a calculated one from the Alexandria database"}, "values": {"electron_mass_mₑ": 0.42, "electron_masses_by_direction_mₑ": {"along b": 0.16, "at 3° from a": 1.2, "at 3° from the normal to the ab plane": 6.3}, "electron_density_of_states_mass_mₑ": 1.5, "effective_density_of_conduction_states_at_300_K_per_cm3": 4.6e+19, "conduction_bottom_at": "near k = (0, 0.44, 0)", "distance_to_the_next_conduction_band_eV": 0.44, "hole_mass_mₑ": 0.5, "hole_masses_by_direction_mₑ": {"along b": 0.19, "at 16° from c": 1.8, "at 16° from the normal to the bc plane": 10}, "hole_density_of_states_mass_mₑ": 2.3, "effective_density_of_valence_states_at_300_K_per_cm3": 8.8e+19, "valence_top_at": "zone-boundary point k = (0.5, 0.5, −0.5)", "distance_to_the_next_valence_band_eV": 0.29}, "ground_state": {"method": "r²SCAN+rVV10", "program": "dft", "energy_above_hull_meV_per_atom": 33, "magnetic_order": "none"}, "run_times": {"this_property": ["r²SCAN+rVV10 single point with band energies, 6 runs (10 atoms, 45 k-points): from 5 s (bands at 256 k-points) to 15 s (bands at 320 k-points) on 16 vCPUs, summing to 62 s.", "r²SCAN+rVV10 single point with band energies (10 atoms, 45 k-points, bands at 1 k-point): 8 s on 4 vCPUs (Intel Xeon).", "BoltzTraP2, band interpolation and Boltzmann transport (10 atoms, 4 bands, 662 irreducible k-points): 23 s on 4 vCPUs (AMD EPYC).", "Together these used 19 vCPU-minutes."]}}